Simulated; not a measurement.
{"formula": "K2AgNbS4", "space_group": "Fddd", "property": "phonon spectrum", "method": {"name": "harmonic phonons by finite displacements in r²SCAN+rVV10", "program": "Our DFT code for the forces and phonopy 4.13 for the interpolation, with our own scripts for the force constants and sums", "known_error": "In our tests of r²SCAN, 11 of 136 crystals with a measured structure had an imaginary mode, and in 7 crystals whose lowest mode was at 20i to 73i cm⁻¹, VASP's lay within 9 cm⁻¹ of it."}, "notes": ["The force constants are from frozen waves at 5 distinct wavevectors, on a superlattice that is at least 11 Å across.", "The LO–TO splitting is from Born charges and ε∞ found by perturbation theory in our DFT code with r²SCAN.", "The zone's boundary is listed only where a wave doubles the cell.", "The dispersion's lines are in the reciprocal axes of the conventional cell, and run from Γ up to the wave that doubles the primitive cell. A point with * is interpolated, which is least sure for the lowest branches, and can make a real mode imaginary. At ζ = 0 the longitudinal modes have their shift for that direction.", "A negative frequency is an imaginary one.", "Wavevectors q are in the reciprocal axes of the conventional cell. After ≡ comes the shortest equivalent one.", "The remaining notes are on the crystal's structure and ground state.", "r²SCAN+rVV10 puts Cu's and Ag's filled d levels too high, so such a compound's gap is typically 0.6 to 1.1 eV too narrow, and can close."], "caution": "Some of these results are doubtful; see the notes after them.", "values": {"has_imaginary_modes": true, "most_imaginary_frequency_cm-1": -22, "most_imaginary_at": "Γ", "highest_frequency_cm-1": 453, "optical_frequencies_at_gamma_cm-1": [-22, 30, 38, 41, 51, 55, 57, 61, 73, 75, 80, 91, 96, 105, 109, 110, 112, 115, 116, 120, 122, 156, 158, 160, 161, 161, 170, 176, 176, 193, 196, 200, 204, 246, 247, 250, 251, 417, 418, 422, 426, 427, 431, 438, 449], "frequencies_at_zone_boundary_cm-1": {"q = (1/2, 1/2, 1/2)": [8, 25, 36, 38, 46, 48, 54, 61, 64, 66, 75, 78, 96, 96, 101, 107, 108, 109, 113, 114, 117, 119, 123, 124, 133, 136, 154, 154, 160, 163, 168, 170, 201, 204, 205, 206, 236, 238, 262, 262, 416, 419, 429, 430, 433, 438, 439, 452], "q = (0, 0, 1)": [18, 18, 25, 25, 31, 31, 37, 37, 61, 61, 69, 69, 73, 73, 90, 90, 106, 106, 109, 109, 120, 120, 132, 132, 157, 157, 159, 159, 167, 167, 176, 176, 196, 196, 202, 202, 246, 246, 250, 250, 419, 419, 420, 420, 434, 434, 448, 448], "q = (0, 1, 0)": [27, 27, 33, 33, 49, 49, 50, 50, 62, 62, 66, 66, 87, 87, 95, 95, 104, 104, 107, 107, 115, 115, 130, 130, 150, 150, 158, 158, 165, 165, 172, 172, 193, 193, 203, 203, 247, 247, 252, 252, 418, 418, 424, 424, 438, 438, 446, 446], "q = (1, 0, 0) ≡ (0, 1, 1)": [31, 31, 35, 35, 46, 46, 49, 49, 61, 61, 72, 72, 88, 88, 90, 90, 102, 102, 106, 106, 122, 122, 126, 126, 150, 150, 158, 158, 166, 166, 171, 171, 193, 193, 203, 203, 247, 247, 253, 253, 417, 417, 425, 425, 435, 435, 447, 447]}, "dispersion_cm-1": {"(ζ, 0, 0)": {"ζ = 0": [-22, 0, 0, 0, 30, 38, 41, 51, 55, 60, 61, 75, 80, 81, 91, 96, 109, 109, 110, 112, 115, 116, 120, 122, 158, 159, 160, 161, 161, 170, 176, 176, 193, 196, 200, 204, 246, 247, 251, 253, 417, 422, 426, 427, 431, 438, 448, 449], "ζ = 1/2*": [-20, 34, 36, 40, 47, 48, 55, 62, 62, 64, 72, 81, 93, 99, 101, 103, 107, 110, 113, 114, 119, 120, 120, 124, 133, 138, 156, 156, 159, 164, 167, 169, 201, 203, 204, 208, 235, 238, 261, 262, 416, 419, 428, 430, 433, 438, 445, 448], "ζ = 1": [31, 31, 35, 35, 46, 46, 49, 49, 61, 61, 72, 72, 88, 88, 90, 90, 102, 102, 106, 106, 122, 122, 126, 126, 150, 150, 158, 158, 166, 166, 171, 171, 193, 193, 203, 203, 247, 247, 253, 253, 417, 417, 425, 425, 435, 435, 447, 447]}, "(0, ζ, 0)": {"ζ = 0": [-22, 0, 0, 0, 30, 38, 41, 51, 55, 57, 62, 73, 79, 80, 91, 96, 105, 109, 110, 112, 116, 120, 122, 138, 156, 158, 160, 161, 161, 170, 176, 176, 193, 196, 202, 204, 246, 247, 250, 251, 417, 418, 422, 427, 431, 438, 446, 449], "ζ = 1/2*": [15, 16, 20, 38, 39, 41, 43, 56, 56, 58, 63, 72, 81, 81, 91, 98, 103, 106, 110, 113, 113, 115, 128, 136, 154, 156, 157, 160, 162, 168, 172, 175, 193, 195, 202, 204, 247, 247, 251, 252, 417, 419, 420, 428, 431, 441, 445, 447], "ζ = 1": [27, 27, 33, 33, 49, 49, 50, 50, 62, 62, 66, 66, 87, 87, 95, 95, 104, 104, 107, 107, 115, 115, 130, 130, 150, 150, 158, 158, 165, 165, 172, 172, 193, 193, 203, 203, 247, 247, 252, 252, 418, 418, 424, 424, 438, 438, 446, 446]}, "(0, 0, ζ)": {"ζ = 0": [-22, 0, 0, 0, 30, 38, 41, 51, 55, 57, 61, 73, 75, 80, 91, 96, 105, 109, 110, 115, 116, 120, 122, 134, 156, 158, 160, 161, 161, 170, 176, 176, 196, 196, 200, 204, 246, 247, 250, 251, 417, 418, 422, 426, 427, 438, 447, 449], "ζ = 1/2*": [-13, 11, 13, 23, 28, 35, 40, 44, 58, 59, 62, 72, 74, 84, 85, 95, 106, 106, 109, 112, 118, 120, 127, 134, 156, 158, 158, 160, 164, 169, 176, 176, 196, 196, 200, 203, 246, 247, 250, 251, 417, 419, 421, 423, 430, 437, 447, 448], "ζ = 1": [18, 18, 25, 25, 31, 31, 37, 37, 61, 61, 69, 69, 73, 73, 90, 90, 106, 106, 109, 109, 120, 120, 132, 132, 157, 157, 159, 159, 167, 167, 176, 176, 196, 196, 202, 202, 246, 246, 250, 250, 419, 419, 420, 420, 434, 434, 448, 448]}}, "density_of_states": {"bin_width_cm-1": 25, "percent_of_modes": [2, 10, 11, 9, 15, 4, 15, 3, 6, 4, 4, 0, 0, 0, 0, 0, 5, 11, 1], "percent_imaginary": 0.4}, "mean_frequency_cm-1": null, "zero_point_energy_meV_per_atom": null, "vibrational_entropy_J_per_K_mol_atoms": null, "isochoric_heat_capacity_J_per_K_mol_atoms": null}, "structure": {"origin_choice": 2, "cell": {"a": 5.889, "b": 13.079, "c": 22.374}, "sites": [["K", "16g", 0.125, 0.125, 0.4434], ["Ag", "8a", 0.125, 0.125, 0.125], ["Nb", "8b", 0.125, 0.125, 0.625], ["S", "32h", 0.0904, 0.2701, 0.9343]], "relaxed_in": "r²SCAN+rVV10", "starting_structure": "a measured one from the Crystallography Open Database"}, "ground_state": {"method": "r²SCAN+rVV10", "program": "our DFT code", "energy_above_hull_meV_per_atom": 0, "magnetic_order": "none"}, "notes_on_the_results": {"notes": ["There are imaginary modes at 1 of the 5 wavevectors that were calculated. The lowest calculated mode is 22i cm⁻¹ at Γ. It has 50% of its kinetic energy on K and 42% on S. K moves furthest. So the crystal would probably distort at 0 K, unless zero-point motion prevents it. Heat can make such a structure stable, which harmonic phonons can't show.", "The optical frequencies at Γ are without the shift of the longitudinal modes, which takes none above the highest.", "The sums over the modes don't count as values, since they need every mode to be real. With every imaginary mode, which is 0.4% of all, taken as a real one of the same size, the sums over the zone give a mean frequency of 175 cm⁻¹, a zero-point energy of 32.5 meV per atom, and at 298 K an entropy of 37.5 and a heat capacity of 23.0 J/(K·mol of atoms). The lowest gap in the spectrum runs from 176 to 193 cm⁻¹."]}, "run_times": {"this_property": ["Our DFT code, r²SCAN+rVV10 single point, 60 runs: from 11 s (16 atoms, 96 k-points) to 62 s (32 atoms, 48 k-points) on 16 vCPUs, summing to 34 min.", "Our DFT code, r²SCAN DFPT permittivity and Born charges with their ground state (16 atoms, 48 k-points, further k-points of its own for the field's response): 16 s on 16 vCPUs (AMD EPYC).", "phonopy, phonon spectrum and thermal properties from given force constants (16 atoms): 6 s on 4 vCPUs (AMD EPYC).", "phonopy, phonon density of states from given force constants (16 atoms): 3 s on 4 vCPUs (AMD EPYC).", "phonopy, phonon dispersion from given force constants (16 atoms): 2 s on 4 vCPUs (AMD EPYC).", "Together these used 9.1 vCPU-hours."]}}